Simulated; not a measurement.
{"material": "amorphous Si₀.₈Hf₀.₂O₂ on monolayer WSe₂", "family": "amorphous insulators on monolayer channels", "design": {"channel": "WSe2", "host": "Si", "guest": "Hf", "share": 0.2, "nitrogen": 0}, "what": "one periodic stack of amorphous Si₀.₈Hf₀.₂O₂ and monolayer WSe₂, with two interfaces", "formula": "Hf9W12H8O94Se24Si36", "method": "A stack is periodic, with one perfect trigonal prismatic sheet of 12 formula units between the two faces of a film of the insulator. The film was melted and quenched alone by the learned potential PET-MAD, with every mass set to 25 u, and four hydrogens on each face, which extra anions balance (two H₂O in an oxide). Restraints kept it within 21 Å, the anions apart, and each hydrogen on an anion near its face. That potential, with D3's dispersion, laid the sheet on the film and set the stack's height. Then r²SCAN+rVV10 relaxed its atoms for up to about eight steps at Γ, and r²SCAN at one other k-point lined up the sheet and the film's middle by the potentials at their atoms. The insulator's edges are medians over 6 cells of the glass alone, which PET-MAD quenched and r²SCAN relaxed. They are from PBE0 with 1/ε∞ of exact exchange, in one snapshot of PET-MAD's zero-point and 300 K vibrations. The sheet is cut from the 2H crystal, as r²SCAN+rVV10 relaxes that. Its edges are the free sheet's in HSE06, each moved as spin–orbit coupling moves r²SCAN's. The code is our DFT code, but for the crystal, the spin–orbit shifts and the glass's ε∞, which are VASP's.", "check_against_measurements": {"summary": "This method failed its check, against 20 barriers for holes by photoemission on MoS₂ and WS₂ of one or more layers. A change of insulator was 1.31 eV off (root mean square), where 0.5 was allowed and predicting no change gives 1.28. The values were 1.0 eV off, and the worst, one each of TiO₂ and ZnO, 2.5 eV. Three changes of channel on silica were 0.95 eV off, against 0.57. Six conduction edges by internal photoemission were from 0.4 eV too low to 1.4 eV too high. These figures are from before hydrogen was tethered to the anions in the melt. The channel's gap, which the barrier for electrons subtracts, is unchecked, as are the density, the permittivity and the bonds.", "properties": {}}, "caveats": ["The barriers rest on the dipoles of the film's faces, which the potential and the assumed amount of hydrogen set, and the standard errors leave that out. The potential feels no long-range field, and nothing keeps a film unpolarised. So a stack's barriers are for the film's middle, between faces whose own can differ by 2 eV. An insulator that is grown on a sheet may meet it quite differently, and its screening of the sheet's gap isn't included.", "A stack has a gap if r²SCAN gives it over 0.3 eV at its one k-point. The others are averaged in, and the mean is unsound if they are the majority.", "By our own rule, a cell is partly crystallised if its cations' strongest Bragg peak is over half a perfect crystal's. Glassy ones have 0.15 to 0.4 of it, and some lie between.", "The hybrid's gaps of these glasses can miss those of real films by about 2 eV either way. Silica's is 9.9 eV against a measured 8.9 (Afanas'ev and Stesmans, 2000).", "The quick quench leaves defects in some films, such as molecules of water, or silicon with under four anions."], "against_photoemission": "This very pair wasn't compared. In the check's SiO₂ on multilayer WSe₂, the insulator's conduction edge over the channel's valence edge is 0.41 eV below one group's measured value. This design may miss by another amount.", "this_stack": {"electron_barrier_ev": 2.23, "hole_barrier_ev": 4.964, "r2scan_gap_at_one_k_point_ev": 2.307}, "mean_of_all_stacks": {"electron_barrier_ev": 2.256, "hole_barrier_ev": 4.937, "percent_with_a_gap": 93.75}, "partly_crystallised": false, "strongest_bragg_peak_of_the_cations": 0.203, "closest_pair_across_without_hydrogen": {"atoms": "Se–O", "angstrom": 3.07}, "hydrogens_on_no_anion": 0, "oxygens_with_two_or_more_hydrogens": 0, "silicons_with_under_four_anions": 0, "quench_ps": 13.8, "structure_from_learned_potential": {"lattice_angstrom": [[11.424, 0.0, 0.0], [-5.712, 9.894, 0.0], [0.0, 0.0, 28.677]], "sites_fractional": [["W", 0.1774, 0.671, 0.0578], ["Se", 0.8424, 0.3376, 0.9991], ["Se", 0.8429, 0.3372, 0.1154], ["W", 0.3454, 0.0044, 0.0572], ["Se", 0.0098, 0.669, 0.0003], ["Se", 0.0094, 0.6707, 0.1155], ["W", 0.1765, 0.1723, 0.0572], ["Se", 0.8421, 0.8377, 0.0], ["Se", 0.8439, 0.8387, 0.1156], ["W", 0.344, 0.505, 0.0576], ["Se", 0.0093, 0.1711, 0.9995], ["Se", 0.0097, 0.1724, 0.1147], ["W", 0.5098, 0.8375, 0.0577], ["Se", 0.1775, 0.5051, 0.9996], ["Se", 0.1762, 0.5035, 0.1155], ["W", 0.5101, 0.3381, 0.0574], ["Se", 0.1773, 0.0046, 0.9998], ["Se", 0.1775, 0.0039, 0.114], ["W", 0.6761, 0.671, 0.0579], ["Se", 0.3437, 0.3384, 0.9994], ["Se", 0.3425, 0.3372, 0.1155], ["W", 0.8425, 0.0046, 0.0576], ["Se", 0.5105, 0.6713, 0.9995], ["Se", 0.5098, 0.6711, 0.1159], ["W", 0.6761, 0.1711, 0.0573], ["Se", 0.3437, 0.837, 0.9994], ["Se", 0.3436, 0.8381, 0.1158], ["W", 0.8421, 0.5035, 0.0576], ["Se", 0.5105, 0.1717, 0.9991], ["Se", 0.51, 0.1714, 0.1154], ["W", 0.0086, 0.8363, 0.0574], ["Se", 0.6768, 0.5051, 0.9994], ["Se", 0.6761, 0.5043, 0.1158], ["W", 0.0093, 0.3383, 0.057], ["Se", 0.6763, 0.0041, 0.9994], ["Se", 0.6764, 0.005, 0.1156], ["Si", 0.149, 0.5306, 0.5155], ["Si", 0.1564, 0.8608, 0.8001], ["O", 0.255, 0.1361, 0.2706], ["O", 0.87, 0.6203, 0.2764], ["Si", 0.7204, 0.8456, 0.3698], ["Si", 0.8659, 0.6949, 0.8058], ["Si", 0.6491, 0.414, 0.802], ["O", 0.838, 0.8253, 0.4721], ["Si", 0.7929, 0.5629, 0.7185], ["O", 0.3067, 0.1274, 0.6878], ["Si", 0.4786, 0.3701, 0.5854], ["Si", 0.2891, 0.9947, 0.7132], ["O", 0.1234, 0.1434, 0.4936], ["O", 0.4239, 0.0176, 0.741], ["O", 0.6294, 0.8537, 0.3285], ["O", 0.4986, 0.6548, 0.5954], ["O", 0.1512, 0.817, 0.3089], ["O", 0.7072, 0.3329, 0.4139], ["Si", 0.6712, 0.1586, 0.8245], ["O", 0.7581, 0.1695, 0.7784], ["O", 0.4591, 0.234, 0.5612], ["O", 0.2505, 0.877, 0.6757], ["Si", 0.503, 0.7475, 0.64], ["Si", 0.3917, 0.0736, 0.5501], ["O", 0.8911, 0.5825, 0.6054], ["O", 0.5169, 0.6414, 0.4966], ["O", 0.2436, 0.6226, 0.7247], ["O", 0.03, 0.3679, 0.6594], ["Si", 0.3132, 0.5588, 0.3529], ["O", 0.8651, 0.5606, 0.4582], ["O", 0.3839, 0.7812, 0.6308], ["O", 0.9876, 0.8122, 0.9119], ["O", 0.1019, 0.1717, 0.4034], ["Hf", 0.9675, 0.7922, 0.3108], ["O", 0.2448, 0.0004, 0.5264], ["O", 0.688, 0.8847, 0.5477], ["O", 0.2941, 0.0194, 0.3604], ["Si", 0.2745, 0.8743, 0.3448], ["O", 0.0219, 0.3369, 0.8923], ["O", 0.9668, 0.4336, 0.4087], ["Si", 0.8462, 0.4182, 0.4434], ["Si", 0.5062, 0.9928, 0.4676], ["Hf", 0.8011, 0.9205, 0.6017], ["Si", 0.0101, 0.9161, 0.8695], ["O", 0.5053, 0.4077, 0.8036], ["O", 0.3428, 0.6312, 0.4069], ["O", 0.8965, 0.1671, 0.543], ["O", 0.6863, 0.4278, 0.3318], ["O", 0.8799, 0.8238, 0.8353], ["O", 0.9716, 0.9717, 0.5556], ["O", 0.0852, 0.0917, 0.2035], ["Si", 0.9244, 0.2573, 0.4978], ["O", 0.1677, 0.9379, 0.7514], ["O", 0.7446, 0.1581, 0.8728], ["O", 0.5355, 0.013, 0.8211], ["O", 0.1568, 0.752, 0.6], ["Hf", 0.6753, 0.8418, 0.4832], ["O", 0.9557, 0.1171, 0.6261], ["Si", 0.431, 0.5801, 0.547], ["O", 0.8138, 0.6881, 0.7526], ["O", 0.4712, 0.2665, 0.3785], ["O", 0.9377, 0.5778, 0.7071], ["O", 0.4022, 0.4887, 0.3613], ["O", 0.9128, 0.1788, 0.45], ["O", 0.4973, 0.0596, 0.5156], ["Si", 0.0203, 0.6577, 0.5713], ["Hf", 0.0889, 0.2354, 0.8567], ["O", 0.9416, 0.2339, 0.3575], ["Si", 0.4894, 0.8221, 0.3031], ["Hf", 0.0593, 0.9165, 0.5015], ["O", 0.6353, 0.4879, 0.5852], ["Si", 0.2962, 0.8541, 0.625], ["O", 0.3971, 0.4246, 0.5524], ["O", 0.471, 0.812, 0.7607], ["O", 0.8174, 0.7821, 0.358], ["O", 0.4883, 0.586, 0.8602], ["O", 0.6438, 0.9896, 0.4622], ["Si", 0.2781, 0.7164, 0.4331], ["O", 0.6491, 0.8798, 0.644], ["O", 0.5279, 0.8568, 0.2487], ["Hf", 0.4723, 0.5411, 0.4261], ["O", 0.916, 0.1515, 0.7136], ["Si", 0.385, 0.1191, 0.4017], ["Si", 0.6239, 0.3863, 0.3837], ["Si", 0.1015, 0.1035, 0.2601], ["Si", 0.2104, 0.2134, 0.4466], ["O", 0.1713, 0.2549, 0.6819], ["O", 0.6369, 0.2804, 0.8254], ["O", 0.7003, 0.4256, 0.7486], ["O", 0.1492, 0.9542, 0.8415], ["Si", 0.0173, 0.2221, 0.6698], ["Hf", 0.8715, 0.7105, 0.4232], ["Si", 0.9944, 0.395, 0.3575], ["O", 0.4201, 0.905, 0.3242], ["O", 0.3181, 0.3723, 0.4506], ["O", 0.9993, 0.7447, 0.5323], ["O", 0.4778, 0.0646, 0.4237], ["O", 0.994, 0.3796, 0.7598], ["Si", 0.7597, 0.5964, 0.6172], ["O", 0.0537, 0.8491, 0.4358], ["Hf", 0.057, 0.5028, 0.7078], ["O", 0.2896, 0.1304, 0.44], ["O", 0.1624, 0.6118, 0.4675], ["Si", 0.3971, 0.6618, 0.7367], ["O", 0.6304, 0.5148, 0.4117], ["O", 0.7167, 0.5569, 0.6712], ["O", 0.4705, 0.6624, 0.6884], ["O", 0.2738, 0.3614, 0.8378], ["O", 0.0882, 0.3696, 0.5055], ["O", 0.9181, 0.6326, 0.3624], ["O", 0.018, 0.7153, 0.8034], ["Hf", 0.0715, 0.1654, 0.5601], ["O", 0.2062, 0.1659, 0.6037], ["O", 0.3739, 0.6653, 0.3109], ["O", 0.0705, 0.2219, 0.2747], ["O", 0.8284, 0.9927, 0.3892], ["O", 0.2326, 0.7719, 0.3893], ["O", 0.2832, 0.8371, 0.8056], ["Si", 0.2761, 0.2224, 0.6539], ["Si", 0.9475, 0.1429, 0.4002], ["O", 0.8405, 0.3342, 0.4895], ["O", 0.3884, 0.8326, 0.4657], ["Si", 0.9107, 0.2162, 0.7632], ["O", 0.0275, 0.058, 0.8867], ["O", 0.9926, 0.959, 0.2835], ["Si", 0.8453, 0.5202, 0.3202], ["O", 0.383, 0.9968, 0.5988], ["O", 0.4224, 0.3491, 0.6389], ["O", 0.9171, 0.4291, 0.3172], ["O", 0.7618, 0.5504, 0.8298], ["O", 0.2941, 0.5857, 0.5393], ["O", 0.1537, 0.4706, 0.3468], ["O", 0.6218, 0.7519, 0.4123], ["O", 0.9825, 0.1704, 0.8016], ["Si", 0.4175, 0.4785, 0.8176], ["O", 0.4005, 0.553, 0.7721], ["Si", 0.4318, 0.9199, 0.7812], ["O", 0.7971, 0.7502, 0.6101], ["O", 0.0435, 0.5402, 0.5492], ["H", 0.0192, 0.2114, 0.3027], ["H", 0.46, 0.8562, 0.2287], ["H", 0.1325, 0.0518, 0.1887], ["H", 0.2777, 0.1224, 0.3017], ["H", 0.5729, 0.6661, 0.8537], ["H", 0.0611, 0.842, 0.9337], ["H", 0.828, 0.2377, 0.8819], ["H", 0.063, 0.4333, 0.8946]]}, "structure_after_r2scan": {"lattice_angstrom": [[11.424, 0.0, 0.0], [-5.712, 9.894, 0.0], [0.0, 0.0, 28.677]], "sites_fractional": [["W", 0.1627, 0.6491, 0.0637], ["Se", 0.8288, 0.3156, 0.0048], ["Se", 0.8293, 0.3153, 0.1216], ["W", 0.33, 0.9822, 0.0634], ["Se", 0.9958, 0.6479, 0.0055], ["Se", 0.9954, 0.6487, 0.1219], ["W", 0.1617, 0.1494, 0.0633], ["Se", 0.8285, 0.8155, 0.0054], ["Se", 0.8294, 0.8162, 0.1218], ["W", 0.3296, 0.4828, 0.0632], ["Se", 0.9953, 0.1489, 0.0048], ["Se", 0.9951, 0.1494, 0.1213], ["W", 0.4961, 0.8156, 0.0634], ["Se", 0.1626, 0.483, 0.0052], ["Se", 0.1623, 0.4816, 0.1215], ["W", 0.496, 0.3157, 0.063], ["Se", 0.1634, 0.9826, 0.0057], ["Se", 0.1627, 0.9824, 0.1213], ["W", 0.6625, 0.6492, 0.0635], ["Se", 0.3288, 0.3158, 0.0049], ["Se", 0.3295, 0.316, 0.1211], ["W", 0.8292, 0.9826, 0.0633], ["Se", 0.4965, 0.6495, 0.005], ["Se", 0.4958, 0.6489, 0.1217], ["W", 0.6627, 0.1491, 0.0632], ["Se", 0.3292, 0.8153, 0.0052], ["Se", 0.3298, 0.816, 0.1219], ["W", 0.829, 0.4819, 0.0635], ["Se", 0.4961, 0.1489, 0.0049], ["Se", 0.4961, 0.1494, 0.1215], ["W", 0.9954, 0.815, 0.0635], ["Se", 0.6629, 0.4829, 0.005], ["Se", 0.6622, 0.482, 0.1216], ["W", 0.9953, 0.3154, 0.0631], ["Se", 0.6625, 0.9822, 0.005], ["Se", 0.6628, 0.9827, 0.1216], ["Si", 0.1567, 0.5468, 0.5097], ["Si", 0.1588, 0.8566, 0.7992], ["O", 0.2016, 0.1799, 0.2991], ["O", 0.8785, 0.6207, 0.2717], ["Si", 0.7279, 0.8562, 0.3674], ["Si", 0.8688, 0.6929, 0.8043], ["Si", 0.6492, 0.4124, 0.8004], ["O", 0.843, 0.8301, 0.4699], ["Si", 0.7931, 0.5618, 0.717], ["O", 0.317, 0.1351, 0.6898], ["Si", 0.4782, 0.3735, 0.5836], ["Si", 0.292, 0.9956, 0.7126], ["O", 0.1381, 0.1567, 0.4947], ["O", 0.4259, 0.0093, 0.7379], ["O", 0.6356, 0.8733, 0.3286], ["O", 0.5008, 0.6646, 0.5922], ["O", 0.1537, 0.8349, 0.3067], ["O", 0.7193, 0.3445, 0.4099], ["Si", 0.6719, 0.157, 0.8228], ["O", 0.7595, 0.1707, 0.7764], ["O", 0.4565, 0.2377, 0.5583], ["O", 0.2454, 0.8838, 0.6722], ["Si", 0.504, 0.7517, 0.6386], ["Si", 0.3933, 0.0773, 0.5475], ["O", 0.8927, 0.5822, 0.6022], ["O", 0.5262, 0.6497, 0.4952], ["O", 0.2451, 0.6235, 0.7217], ["O", 0.0309, 0.3655, 0.6583], ["Si", 0.3208, 0.5684, 0.3514], ["O", 0.874, 0.5704, 0.4549], ["O", 0.387, 0.7892, 0.6311], ["O", 0.9888, 0.8131, 0.9132], ["O", 0.1137, 0.1826, 0.4047], ["Hf", 0.9657, 0.7961, 0.3039], ["O", 0.2466, 0.0015, 0.5238], ["O", 0.7012, 0.8989, 0.5458], ["O", 0.2991, 0.0307, 0.3607], ["Si", 0.2801, 0.8892, 0.3413], ["O", 0.0174, 0.3288, 0.8941], ["O", 0.9805, 0.4467, 0.4067], ["Si", 0.8565, 0.428, 0.4404], ["Si", 0.5182, 0.0055, 0.4649], ["Hf", 0.8042, 0.9204, 0.6016], ["Si", 0.0141, 0.9131, 0.8695], ["O", 0.5061, 0.4077, 0.8027], ["O", 0.3437, 0.6348, 0.4062], ["O", 0.9305, 0.2034, 0.5437], ["O", 0.6935, 0.4342, 0.3282], ["O", 0.8856, 0.8216, 0.8343], ["O", 0.973, 0.974, 0.5533], ["O", 0.1444, 0.1483, 0.2101], ["Si", 0.9424, 0.274, 0.4948], ["O", 0.1722, 0.9385, 0.7512], ["O", 0.7445, 0.1547, 0.8706], ["O", 0.5375, 0.0102, 0.8187], ["O", 0.1599, 0.7529, 0.5971], ["Hf", 0.6836, 0.8511, 0.4818], ["O", 0.9587, 0.1135, 0.626], ["Si", 0.4341, 0.5874, 0.5442], ["O", 0.816, 0.6874, 0.751], ["O", 0.4801, 0.279, 0.3776], ["O", 0.9369, 0.575, 0.7045], ["O", 0.4146, 0.5032, 0.3595], ["O", 0.9188, 0.1747, 0.4514], ["O", 0.5014, 0.0671, 0.513], ["Si", 0.0229, 0.6592, 0.5686], ["Hf", 0.0901, 0.2357, 0.8577], ["O", 0.9472, 0.2399, 0.3586], ["Si", 0.4961, 0.8368, 0.3012], ["Hf", 0.0605, 0.918, 0.4992], ["O", 0.6358, 0.4894, 0.5828], ["Si", 0.2966, 0.8586, 0.623], ["O", 0.3965, 0.4308, 0.5516], ["O", 0.4739, 0.8061, 0.7595], ["O", 0.8205, 0.7894, 0.3527], ["O", 0.4837, 0.589, 0.8562], ["O", 0.6558, 0.0019, 0.4612], ["Si", 0.2869, 0.7308, 0.4294], ["O", 0.652, 0.882, 0.6428], ["O", 0.5386, 0.8637, 0.2471], ["Hf", 0.4837, 0.5515, 0.4238], ["O", 0.9203, 0.1502, 0.7135], ["Si", 0.3954, 0.1312, 0.4006], ["Si", 0.6341, 0.397, 0.3805], ["Si", 0.0766, 0.1148, 0.2617], ["Si", 0.2236, 0.2245, 0.4474], ["O", 0.1747, 0.2557, 0.6808], ["O", 0.6357, 0.2776, 0.8232], ["O", 0.6987, 0.4246, 0.7465], ["O", 0.1526, 0.946, 0.8418], ["Si", 0.0197, 0.2208, 0.6696], ["Hf", 0.8777, 0.7174, 0.4191], ["Si", 0.004, 0.4011, 0.3558], ["O", 0.4243, 0.9213, 0.3189], ["O", 0.3344, 0.383, 0.4498], ["O", 0.0017, 0.7477, 0.53], ["O", 0.4919, 0.0787, 0.421], ["O", 0.9961, 0.3803, 0.7577], ["Si", 0.7614, 0.5955, 0.6152], ["O", 0.059, 0.8575, 0.4329], ["Hf", 0.0579, 0.5021, 0.7059], ["O", 0.3023, 0.141, 0.4403], ["O", 0.1693, 0.6409, 0.4656], ["Si", 0.397, 0.6578, 0.7343], ["O", 0.643, 0.5277, 0.4083], ["O", 0.7187, 0.5572, 0.669], ["O", 0.471, 0.6612, 0.6855], ["O", 0.2726, 0.3592, 0.8361], ["O", 0.1022, 0.394, 0.4918], ["O", 0.9228, 0.6402, 0.3583], ["O", 0.02, 0.7112, 0.8007], ["Hf", 0.0799, 0.1646, 0.5613], ["O", 0.2106, 0.1573, 0.6051], ["O", 0.3816, 0.6809, 0.3115], ["O", 0.9809, 0.1824, 0.2626], ["O", 0.8433, 0.9992, 0.3875], ["O", 0.2432, 0.7832, 0.3846], ["O", 0.2852, 0.8316, 0.8032], ["Si", 0.2815, 0.2229, 0.6544], ["Si", 0.9581, 0.1503, 0.4004], ["O", 0.8472, 0.339, 0.4855], ["O", 0.4036, 0.8451, 0.4607], ["Si", 0.9128, 0.2168, 0.7628], ["O", 0.0344, 0.0576, 0.8847], ["O", 0.9843, 0.9517, 0.2707], ["Si", 0.8532, 0.5248, 0.3167], ["O", 0.3854, 1.0, 0.5959], ["O", 0.424, 0.3519, 0.6372], ["O", 0.9251, 0.4335, 0.3156], ["O", 0.7638, 0.5482, 0.8278], ["O", 0.3006, 0.5975, 0.5344], ["O", 0.1625, 0.4746, 0.3436], ["O", 0.6297, 0.7624, 0.4101], ["O", 0.9833, 0.1738, 0.8023], ["Si", 0.4153, 0.4763, 0.8153], ["O", 0.3962, 0.5441, 0.768], ["Si", 0.4341, 0.9145, 0.7793], ["O", 0.7986, 0.7494, 0.6076], ["O", 0.0478, 0.5438, 0.5454], ["H", 0.9231, 0.1666, 0.2889], ["H", 0.4732, 0.854, 0.2241], ["H", 0.24, 0.1802, 0.2097], ["H", 0.2117, 0.129, 0.3239], ["H", 0.5635, 0.6734, 0.8492], ["H", 0.0579, 0.8491, 0.9369], ["H", 0.8268, 0.2322, 0.8819], ["H", 0.0547, 0.4171, 0.9078]]}, "definitions": "The barrier for holes is the channel's valence edge less the insulator's, and that for electrons is the insulator's conduction edge less the channel's. By our own rule, the glass's valence edge passes over one filled level for every 20 anions, which in oxides usually puts it 0.2 to 0.7 eV under the highest, and with nitrogen can put it further. Its conduction edge passes over up to as many empty levels that are spread over fewer than ten atoms.", "run_times": ["r²SCAN and HSE06 on the channel in our DFT code, 2 runs (3 to 12 atoms): 24 to 45 s each on 16 vCPUs (AMD EPYC, Intel Xeon).", "melt, quench and vibrations of the glass with PET-MAD, 6 runs (105 atoms): 878 to 936 s each on 4 vCPUs (Intel Xeon).", "r²SCAN relaxation of the glass in our DFT code, 6 runs (105 atoms): 92 to 231 s each on 16 vCPUs (AMD EPYC, Intel Xeon).", "levels of the glass in our DFT code, once with HSE06 and twice with dielectric-dependent PBE0, 6 runs (105 atoms): 227 to 608 s each on 16 vCPUs (AMD EPYC, Intel Xeon).", "melt and quench of the film with PET-MAD, 16 runs (147 atoms): 2,229 to 2,864 s each on 4 vCPUs (AMD EPYC).", "relaxation of the sheet on the film with PET-MAD and D3, 16 runs (183 atoms): 374 to 1,262 s each on 4 vCPUs (AMD EPYC).", "r²SCAN+rVV10 relaxation of the stack in our DFT code, 16 runs (183 atoms): 107 to 355 s each on 16 vCPUs (AMD EPYC, Intel Xeon)."]}